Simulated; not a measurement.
{"what": "The least recoil energy that knocks HfCl₄ off a surface, as in sputtering and in the ion step of plasma atomic layer etching", "surface": "bare amorphous HfO₂, then modified (added HCl: 9 in the cell, or 7.5 per nm²)", "kick": "It's given to the group HfCl₄, led by its Hf, with ligands that it shared with its neighbours, along the outward normal. All its atoms get the same velocity, whereas a real collision usually hits one. Of a recoil of the Hf alone, only 56% would be the motion of the group as a whole, so its threshold could be quite different.", "series": "Other records change the material, its ending, the modifier, its coverage, the kicked atoms or the angle.", "method": "Born–Oppenheimer molecular dynamics in plane-wave PAW DFT, with r²SCAN in VASP, a cutoff of 400 eV and no dipole correction. It has Γ alone, Gaussian smearing of 0.08 eV, whose free energy it follows, and the PAW files Cl, H, Hf_pv and O.", "search": "The kicked atoms are given one common velocity, and the rest start still, at 0 K. Velocity Verlet moves them on VASP's forces, with no thermostat and a time step that keeps each move under about 0.1 Å. As bonds stretch, the electrons are solved again from spin-polarised starts, and a lower state is taken. A trial near the threshold then goes back to about where that state became the lower. The energy that it still gains is added to the outward motion of the kicked atoms and their ligands. A trial ends once the leading atom has turned back, or has come clear, with whatever it carries, by 2.5 Å more than the covalent radii's sum and at least 4 Å, or by 0.8 Å less once it's over the whole slab and pulled by under 0.2 eV/Å. One that does neither in 1.6 ps or 700 steps (or in twice that, if it was then still rising), or that nears the slab's next image, counts as not leaving. One that is clear counts as leaving if it has energy to spare. That is its kinetic energy along the normal, less the binding that remains and the numerical drift of the total energy, of which a hot molecule, or one with atoms that weren't kicked, is charged only its rise's share. The binding comes from the slab and the fragment calculated apart, each neutral and as it stands. Kicks are tried until one that takes it off and one that doesn't lie within 6%. That assumes that a stronger kick never does less, which can fail where the atom runs into others or can take them with it. Where that seemed likely, a weaker kick was tried too.", "limits": "This is one site and one direction, and counts only the first flight. What leaves is taken to be neutral, and the electrons stay in their lowest state that was found. Their total spin is free to change, which a real flight may be too quick for, and would then cost more. There are no vibrations, which would spread the threshold, and no spin–orbit coupling, which would lower it for a heavy open-shell atom. It isn't the ion energy at which sputtering begins, since an ion passes on only part of its energy, and that has to be turned outwards.", "check_against_measurements": "Three thresholds in r²SCAN were checked against electron-beam damage. A threshold's largest part is the energy to free an atom, which was checked by 24 elements' cohesive energies, without zero-point or spin–orbit terms. In r²SCAN those are a mean of 0.36 eV (6%) off, and the differences between elements 0.51 eV (25%), of which 94% have the right sign. The three thresholds meet the marks that were set beforehand, and those differences miss theirs, of 20%. Neither check has a surface of this sort, so it's unchecked.", "slab": "Hf₂₈Cl₉H₁₅O₅₉, over 119 Å². The slab was cut from a glass that the learned potential PET-MAD-S 1.6 quenched from the melt, and that r²SCAN+rVV10 relaxed to zero stress. Its lower part is held, and carries three split water molecules. That potential placed the water, and annealed the slab, and r²SCAN+rVV10 then chose among several forms. Of the surface before its modification: This is one patch of 1.2 nm² of one glass, whose sites differ from each other and from other patches'. The modified layer is the lowest, in r²SCAN+rVV10 in our DFT code, of those that learned potentials proposed after 11,288 trial structures. A plasma leaves a layer that is less ordered, and often thicker. Its lattice is r²SCAN+rVV10's, from our DFT code. Its free atoms were relaxed in r²SCAN in VASP, to a largest force of 0.04 eV/Å.", "threshold_in_r²SCAN": {"eV": 3.94, "between_eV": [3.835, 4.046], "found": "as the middle of those two kicks, to within 2.7%", "the_Hf_leaves_just_above_it_as": "HfCl₄", "ratio_to_the_frozen_removal_energy": 0.86}, "the_kicked_atoms": {"about": "In r²SCAN, before the kick. Bonds are judged by distance, up to 1.25 times the covalent radii's sum, but none is counted between a compound's cations, and only one for an H on a non-metal. Bader's charges scatter by about 0.1 e between like atoms.", "kicked_mass_Da": 320.3, "depth_of_the_Hf_under_the_highest_atom_Å": 2.09, "bonds_to_the_rest_Å": {"Hf–Cl": [2.48, 2.59], "Cl–Hf": [2.65, 2.85]}, "bonds_within_the_group_Å": {"Hf–Cl": [2.33, 2.35, 2.44, 2.56]}, "Bader_charges_e": {"the_kicked_Hf": 2.39, "the_whole_group": -0.13, "mean_of_the_atoms_that_hold_it": {"Cl": -0.67, "Hf": 2.58}}, "the_slab's_gap_on_these_k_points_eV": 3.57}, "frozen_removal_energy": {"about": "The energy to take the kicked atoms far away with every atom frozen, theirs and the slab's, as single points on the r²SCAN structure. The slab and the free atoms are each neutral, and each the lowest that a few starting spins led to. The other methods start from r²SCAN's electronic states, and only rVV10 has long-range dispersion. Nothing relaxes, so it's more than a desorption energy.", "eV": {"r²SCAN": 4.6, "r²SCAN+rVV10": 5.2, "PBEsol": 4.49, "RPBE": 2.97, "HSE06": 4.24}, "the_methods": "agree that it costs energy", "spread_eV": 2.23, "spread_%_of_r²SCAN's": 48.4, "moments_in_r²SCAN_μB": {"free HfCl₄": 0, "the slab that is left": 0.0}}, "trials_in_r²SCAN": [{"kick_eV": 3.835, "outcome": "the Hf turned back", "after_fs": 1044, "steps_calculated": 696, "highest_rise_of_the_group's_centre_Å": 3.96, "drift_of_the_total_energy_%_of_the_kick": 19.5}, {"kick_eV": 4.046, "outcome": "HfCl₄ leaves", "after_fs": 816, "steps_calculated": 544, "highest_rise_of_the_group's_centre_Å": 4.85, "binding_that_remains_eV": 0.04, "spare_eV": 0.23, "drift_of_the_total_energy_%_of_the_kick": 13.7}, {"kick_eV": 6.744, "outcome": "HfCl₄ leaves", "after_fs": 331, "steps_calculated": 221, "highest_rise_of_the_group's_centre_Å": 4.9, "kinetic_energy_along_the_normal_eV": 3.03, "binding_that_remains_eV": 0.04, "spare_eV": 2.94, "drift_of_the_total_energy_%_of_the_kick": 2.8}], "the_slowest_flight_that_left": {"about": "In r²SCAN, after the kick of 4.046 eV. The rise, the kinetic energy and the pull are along the normal, for the centre of mass of the kicked atoms with any ligands that hung on them, less any that have broken away. Their moment is that within the PAW spheres, which hold only part of it.", "columns": ["fs", "rise_Å", "kinetic_energy_eV", "the_cell's_potential_energy_eV", "pull_back_eV_per_Å", "moment_μB"], "rows": [[34.3, 0.51, 3.09, 0.76, 2.52, 0.0], [74.8, 1.01, 2.03, 1.4, 1.73, 0.0], [125.8, 1.51, 1.29, 2.02, 1.19, 0.0], [188.8, 2.0, 0.81, 2.44, 0.77, 0.0], [272.8, 2.5, 0.38, 2.87, 0.96, 0.0], [397.3, 3.01, 0.29, 2.46, -0.16, 0.0], [514.3, 3.5, 2.78, -0.14, 0.0], [625.3, 4.0, 0.34, 2.74, 0.02, 0.0], [737.8, 4.51, 0.33, 2.64, 0.03, 0.0]], "hardest_pull_eV_per_Å": 2.52, "at_a_rise_of_Å": 0.51, "as_HfCl₄_comes_clear": {"angle_from_the_normal_deg": 22, "kinetic_energy_of_its_sideways_motion_eV": 0.05, "kinetic_energy_of_its_rotation_and_vibration_eV": 0.19, "kinetic_energy_of_the_slab_eV": 1.23, "largest_move_of_an_atom_of_the_slab_Å": 3.27}}, "tests_of_the_method": {"The frozen removal energy in r²SCAN on a shifted 2×2 mesh": {"eV": 4.61, "difference_eV": 0.01, "difference_%": 0.2}, "The whole search in PBEsol, on the slab relaxed in it at the same lattice": {"eV": 4.91, "difference_eV": 0.97, "difference_%": 24.5, "between_eV": [4.765, 5.049]}, "The whole search in RPBE, on the slab relaxed in it at the same lattice": {"eV": 2.36, "difference_eV": -1.58, "difference_%": -40.0, "between_eV": [2.304, 2.423]}}, "structure": {"about": "In Å, with atoms counted from 0.", "cell": [[11.045, 0.0, 0.0], [-0.301, 10.819, 0.0], [0.0, 0.0, 28.3]], "symbols": ["O", "O", "O", "Hf", "Hf", "O", "O", "O", "Hf", "O", "Hf", "Hf", "O", "O", "O", "O", "O", "Hf", "O", "Hf", "Hf", "O", "O", "O", "O", "O", "O", "Hf", "O", "O", "Hf", "O", "Hf", "Hf", "O", "Hf", "O", "O", "O", "Hf", "O", "H", "H", "O", "H", "H", "O", "H", "H", "O", "Hf", "O", "O", "O", "O", "O", "Hf", "Hf", "O", "O", "Hf", "O", "O", "Hf", "O", "O", "O", "O", "Hf", "O", "Hf", "O", "Hf", "O", "O", "O", "O", "Hf", "O", "Hf", "O", "Hf", "Hf", "O", "O", "O", "Hf", "O", "O", "O", "Hf", "Cl", "H", "H", "H", "H", "H", "Cl", "Cl", "H", "H", "Cl", "Cl", "Cl", "Cl", "O", "O", "H", "Cl", "Cl", "H"], "positions": [[4.261, 1.958, 4.916], [9.528, 8.735, 4.066], [10.165, 4.413, 4.75], [1.026, 4.792, 4.981], [-0.088, 9.996, 4.558], [4.146, 7.474, 2.655], [6.901, 8.256, 4.61], [1.971, 3.436, 3.627], [3.057, 7.979, 4.209], [5.046, 4.194, 6.951], [2.333, 1.742, 4.914], [5.618, 2.347, 6.356], [9.872, 0.572, 5.287], [7.57, 2.533, 5.751], [1.544, 9.102, 3.87], [0.983, 5.385, 6.872], [2.018, 6.307, 4.3], [8.725, 8.243, 5.782], [9.403, 6.454, 6.39], [8.717, 4.309, 6.109], [5.617, 9.168, 6.042], [10.53, 9.066, 6.431], [4.279, 2.08, 8.061], [5.564, 0.263, 6.567], [1.72, 0.124, 5.932], [3.958, 7.954, 6.117], [6.887, 7.56, 6.973], [8.797, 1.012, 6.78], [7.66, 9.826, 6.836], [9.74, 2.813, 7.216], [-0.152, 6.857, 7.828], [7.726, 4.499, 7.956], [0.732, 10.249, 7.7], [0.517, 3.438, 7.92], [1.548, 3.061, 6.13], [6.206, 5.764, 7.69], [1.466, 8.172, 7.661], [6.846, 1.814, 8.203], [5.192, 9.052, 8.168], [3.387, 7.977, 8.179], [6.962, 5.309, 5.578], [6.879, 6.044, 4.958], [6.892, 8.544, 3.691], [1.034, 0.885, 3.479], [0.503, 1.544, 3.021], [2.618, 3.776, 3.006], [4.565, 9.685, 4.312], [4.377, 10.627, 4.22], [3.936, 6.808, 2.0], [4.187, 6.17, 8.319], [4.059, 3.956, 8.812], [9.396, 8.103, 8.762], [9.97, 0.174, 8.24], [10.346, 5.063, 8.682], [5.802, 4.402, 9.575], [2.788, 10.212, 8.537], [5.243, 0.342, 8.643], [7.349, 8.726, 8.766], [0.981, 1.477, 8.334], [3.888, 2.827, 10.694], [7.419, 3.21, 9.584], [-0.003, 3.118, 10.2], [0.431, 6.894, 9.988], [5.345, 7.025, 14.264], [6.812, 6.866, 9.436], [0.44, 9.862, 9.727], [4.399, 0.257, 10.512], [6.708, 10.474, 9.588], [10.746, 1.06, 9.959], [8.256, 4.772, 10.707], [10.279, 5.062, 10.695], [8.839, 1.801, 10.233], [2.29, 10.19, 10.585], [2.081, 3.997, 9.13], [6.503, 2.035, 11.08], [7.945, 8.648, 10.858], [2.877, 8.178, 10.219], [10.042, 8.575, 10.669], [9.838, 4.077, 12.725], [7.482, 6.597, 11.289], [5.637, 2.037, 13.949], [7.606, 11.132, 11.285], [4.832, 1.577, 11.993], [9.576, 10.494, 11.272], [6.251, -0.049, 12.444], [0.994, 5.01, 11.743], [1.957, 3.251, 11.054], [9.476, 6.795, 11.554], [3.374, 5.378, 10.932], [0.834, 8.523, 12.003], [1.964, 6.772, 11.334], [5.258, 7.897, 11.941], [0.865, 8.879, 12.903], [9.288, 3.278, 12.914], [4.274, 5.33, 11.293], [5.194, 2.224, 14.836], [10.591, 4.051, 13.332], [2.816, 2.942, 13.418], [8.345, 12.226, 13.552], [6.125, -0.591, 13.234], [6.595, 1.835, 14.059], [7.746, 7.4, 14.015], [5.134, 9.07, 15.365], [2.838, 6.767, 13.835], [6.024, 4.983, 12.824], [1.583, 1.196, 11.003], [4.144, 13.287, 16.205], [3.212, 13.079, 16.053], [2.948, 10.447, 13.071], [5.249, 5.63, 16.158], [4.178, 14.248, 16.35]], "held_atoms": [0, 1, 2, 3, 4, 5, 6, 7, 8, 9, 10, 11, 12, 13, 14, 15, 16, 17, 18, 19, 20, 21, 22, 23, 24, 25, 26, 27, 28, 29, 30, 31, 32, 33, 34, 35, 36, 37, 38, 39, 40, 41, 42, 43, 44, 45, 46, 47, 48], "kicked_atoms": [63, 102, 109, 101, 103], "direction_of_the_kick": [0, 0, 1], "moves_of_over_0.2_Å_by_the_end_of_the_trial_at_4.046_eV": {"Hf 63": [0.96, 0.15, 5.17], "O 78": [0.13, -0.15, -0.09], "Hf 79": [0.1, -0.15, -0.13], "O 80": [-0.06, 0.39, -0.24], "O 88": [-0.97, 1.94, 2.45], "Cl 91": [1.44, -1.88, 1.56], "H 94": [-1.21, 1.41, 2.49], "H 95": [0.11, 0.04, -0.19], "H 96": [0.04, -0.36, -0.03], "Cl 97": [-0.21, -0.02, 0.05], "Cl 98": [-0.19, 0.03, 0.21], "H 99": [-0.28, -0.37, -0.47], "H 100": [-0.03, 0.48, -0.38], "Cl 101": [0.83, 0.19, 5.2], "Cl 102": [0.33, -0.12, 2.89], "Cl 103": [3.6, -1.45, 4.32], "Cl 104": [-1.85, 0.74, -1.4], "O 106": [0.71, -0.66, 0.19], "H 107": [1.79, 0.12, 1.09], "Cl 109": [0.17, 1.0, 5.37], "H 110": [0.96, -2.5, 0.33]}}, "run_times": ["r²SCAN relaxation in VASP (111 atoms): 501 s on 32 vCPUs (AMD EPYC).", "single point in VASP (r²SCAN), 6 runs (106 to 111 atoms): 113 to 550 s each on 32 vCPUs (AMD EPYC, Intel Xeon).", "single points of a free atom or molecule in VASP, in several spin states (r²SCAN), 3 runs (5 atoms): 179 to 212 s each on 16 vCPUs (AMD EPYC).", "a leg of a r²SCAN trajectory in VASP, 11 runs (111 atoms): 2,765 to 4,715 s each on 32 vCPUs (AMD EPYC, Intel Xeon).", "PBEsol relaxation in VASP (111 atoms): 442 s on 32 vCPUs (Intel Xeon).", "a leg of a PBEsol trajectory in VASP, 9 runs (111 atoms): 1,919 to 4,570 s each on 32 vCPUs (AMD EPYC, Intel Xeon).", "single point in VASP (PBEsol) (106 atoms): 135 s on 32 vCPUs (AMD EPYC).", "single points of a free atom or molecule in VASP, in several spin states (PBEsol) (5 atoms): 207 s on 16 vCPUs (Intel Xeon).", "RPBE relaxation in VASP (111 atoms): 459 s on 32 vCPUs (AMD EPYC).", "a leg of a RPBE trajectory in VASP, 15 runs (111 atoms): 611 to 4,680 s each on 32 vCPUs (AMD EPYC, Intel Xeon).", "single point in VASP (RPBE), 2 runs (106 atoms): 185 to 217 s each on 32 vCPUs (AMD EPYC, Intel Xeon).", "single points of a free atom or molecule in VASP, in several spin states (RPBE), 2 runs (5 atoms): 102 to 213 s each on 16 vCPUs (AMD EPYC).", "single points in VASP (r²SCAN, r²SCAN+rVV10, PBEsol, RPBE), 2 runs (106 to 111 atoms): 180 to 258 s each on 32 vCPUs (Intel Xeon).", "single points of a free atom or molecule in VASP, in several spin states (r²SCAN, r²SCAN+rVV10, PBEsol, RPBE) (5 atoms): 209 s on 16 vCPUs (AMD EPYC).", "r²SCAN single point in VASP, with Bader's charges by critic2 (111 atoms): 115 s on 32 vCPUs (Intel Xeon).", "single points in VASP (r²SCAN, HSE06), 2 runs (106 to 111 atoms): 807 to 859 s each on 32 vCPUs (AMD EPYC, Intel Xeon).", "single points of a free atom or molecule in VASP, in several spin states (r²SCAN, HSE06) (5 atoms): 251 s on 16 vCPUs (AMD EPYC)."]}